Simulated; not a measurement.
{"material": "VNi₂ on CdS(000-1)", "family": "metallic compounds on III–V and II–VI semiconductors", "design": {"semiconductor": "CdS", "face": "(000-1)", "contact": "VNi2"}, "name": "VNi₂ on CdS(000-1)", "semiconductor": "CdS", "semiconductor_face": "(000-1)", "contact": "VNi2", "contact_structure": "relaxed from COD 1523674", "contact_space_group": "Immm", "spin": "none, so any magnetic order is left out", "terminating_element": null, "segregated_element": null, "method": "Periodic cells of alternating semiconductor and contact, each with two interfaces and its own orientation of the contact, which takes the strain. The learned potential PET-MAD chose each cell's endings and arrangement. Our DFT code then relaxed all but the semiconductor's middle in r²SCAN (PAW, 480 eV). A barrier joins r²SCAN's Fermi level to the bulk's HSE06 band edges through the electrostatic potential in that middle, with spin–orbit coupling in the valence edge. It is the named face's, and the interface energy is the mean of that face's and the opposite one's. The interface energy is against the bulk semiconductor and the strained contact, whose strain energy is the learned potential's, at the chemical potentials given, which are in the middle of any range that is left free, and against the pure element for any added atoms. That with no reservoir has each cell at the potentials that favour it least, of those that the two crystals allow. A relaxation has settled once its forces are under 0.12 eV/Å and the next step promises under 0.03 eV, or once they are under 0.35 eV/Å and two steps have gained under 0.03 eV.", "check_against_measurements": {"summary": "This method failed its comparison with measurements on such contacts. Against 47 published barriers of cleanly laid contacts on III–V crystals, nearly all pure metals and two on an antimony-covered face, it was 0.30 eV off (root mean square), and 0.19 eV too low on average. The difference between two contacts on one crystal was 0.22 eV off, which is worse than the 0.17 eV of predicting none, though the difference between two semiconductors under one metal did beat that. These compounds, the ordered alloys and interface energies are unchecked. So these values are this method's, and aren't known to be a real contact's.", "properties": {}}, "notes": ["on this polar face the barrier is rough, as the potential's slope in the semiconductor's middle is followed in a straight line to the face", "every interface is clean and at 0 K; the search lets the outer 3 to 4 Å of each crystal mix, which for a reactive metal can take up most or all of the contact, as that may be only 11 Å thick", "the search is short and can miss the lowest arrangement, and the barriers have no image lowering or band bending", "the k-mesh is shifted to leave out the zone's centre, so states at a band's very edge aren't sampled; a negative barrier means that the Fermi level lies in the band, and its size is rough", "VASP supplied the band edges' small steps from the k-mesh to the true extrema, and the spin–orbit shift", "the search could add or remove outer atoms, so the element that meets the contact needn't be the one that usually ends this face", "the comparison with measurements above has no II–VI crystal; in a separate one, electron barriers on ZnS, ZnTe and CdTe were nearly 0.4 eV too low"], "caution": "Some of these results are doubtful; see the notes after them.", "electron_barrier_eV": 0.52, "hole_barrier_eV": 1.64, "hse06_band_gap_eV": 2.16, "interface_energy_J_per_m2": 0.59, "interface_energy_with_no_reservoir_J_per_m2": 1.25, "values_are": "means over the cells", "cells_without_a_result": 0, "barrier_standard_error_eV": 0.34, "barrier_standard_error_is": "from these cells' scatter", "chemical_potentials_against_the_elements_eV": {"Cd": -0.81, "S": -0.81, "V": -0.34, "Ni": -0.17}, "cells": [{"contact_face": "(103)", "contact_strains_percent": [2.2, -1.9], "area_angstrom2": 75.3, "formula": "Cd33Ni64S40V32", "electron_barrier_eV": 1.39, "hole_barrier_eV": 0.77, "interface_energy_J_per_m2": 0.48, "rough_electron_barrier_at_the_opposite_face_eV": 0.1, "k_mesh": [4, 4, 1], "largest_force_eV_per_angstrom": 0.071, "relaxation_settled": true, "thickest_mixed_layer_angstrom": 0.0, "contact_atoms": 96, "contact_atoms_over_3.6_angstrom_from_the_semiconductors": 63, "structure_from_the_learned_potential": {"lattice_angstrom": [[6.256, 3.612, 0.0], [-8.341, 7.223, 0.0], [-5.473, 0.646, 38.574]], "species": ["V", "Ni", "Ni", "Ni", "V", "V", "Ni", "Ni", "Ni", "Ni", "Ni", "V", "Ni", "Ni", "Ni", "V", "Ni", "V", "Ni", "Ni", "Ni", "V", "Ni", "V", "S", "S", "S", "S", "S", "S", "Cd", "Cd", "Cd", "Cd", "Cd", "S", "S", "S", "S", "S", "Cd", "Cd", "Cd", "Cd", "Cd", "S", "S", "S", "S", "S", "Cd", "Cd", "Cd", "Cd", "Cd", "S", "S", "S", "S", "S", "Cd", "Cd", "Cd", "Cd", "Cd", "S", "S", "S", "S", "S", "Cd", "Cd", "Cd", "Cd", "Cd", "S", "S", "S", "S", "S", "Cd", "Cd", "Cd", "Cd", "Cd", "S", "S", "S", "S", "S", "Cd", "Cd", "Cd", "S", "S", "S", "S", "Ni", "Ni", "Ni", "V", "V", "V", "V", "Ni", "Ni", "Ni", "Ni", "Ni", "Ni", "Ni", "Ni", "Ni", "V", "Ni", "Ni", "V", "V", "Ni", "V", "Ni", "Ni", "Ni", "Ni", "Ni", "V", "V", "V", "V", "Ni", "Ni", "Ni", "Ni", "Ni", "Ni", "Ni", "Ni", "V", "V", "V", "V", "Ni", "Ni", "Ni", "Ni", "Ni", "Ni", "Ni", "Ni", "V", "V", "V", "V", "Ni", "Ni", "Ni", "Ni", "Ni", "Ni", "Ni", "Ni", "V", "V", "V", "V", "Ni", "Ni", "Ni", "Ni"], "cartesian_positions_angstrom": [[2.296, 7.032, -14.616], [1.564, 4.651, -14.608], [-0.166, 7.666, -14.586], [-2.614, 8.304, -14.562], [-0.86, 5.278, -14.584], [-1.917, 10.687, -14.55], [-1.544, 2.892, -14.558], [0.869, 2.284, -14.537], [3.979, 4.095, -14.521], [-3.318, 5.893, -14.516], [-5.729, 6.468, -14.475], [-4.986, 8.816, -14.448], [-4.795, 4.752, -12.936], [-1.686, 6.933, -12.9], [0.613, 6.113, -12.827], [3.103, 5.63, -12.83], [2.456, 3.222, -12.806], [0.079, 3.675, -12.803], [-0.754, 1.378, -12.801], [-6.636, 8.026, -12.755], [-3.43, 9.696, -12.743], [-0.869, 9.122, -12.698], [-2.366, 4.533, -12.661], [-4.111, 6.934, -12.368], [-5.018, 8.853, -11.505], [-1.974, 10.723, -11.451], [-1.601, 2.936, -11.323], [1.56, 4.722, -11.301], [-2.367, 6.22, -11.044], [-5.601, 5.298, -11.006], [-4.191, 7.171, -9.071], [-2.047, 10.82, -8.826], [0.002, 7.324, -8.876], [-2.047, 3.613, -8.79], [2.062, 3.652, -8.829], [-6.218, 8.445, -8.109], [-2.145, 8.414, -8.086], [4.19, 4.785, -8.069], [-0.005, 4.907, -8.064], [-4.109, 4.817, -8.023], [-6.256, 8.427, -5.5], [-4.17, 4.816, -5.5], [-2.085, 8.427, -5.5], [4.17, 4.816, -5.5], [0.0, 4.816, -5.5], [-4.17, 7.223, -4.666], [-2.085, 3.612, -4.666], [0.0, 7.223, -4.666], [0.0, 0.0, -4.666], [2.085, 3.612, -4.666], [-4.17, 7.223, -2.112], [-2.085, 3.612, -2.112], [0.0, 7.223, -2.112], [0.0, 0.0, -2.112], [2.085, 3.612, -2.112], [-6.256, 8.427, -1.277], [-4.17, 4.816, -1.277], [-2.085, 8.427, -1.277], [4.17, 4.816, -1.277], [0.0, 4.816, -1.277], [-6.256, 8.427, 1.277], [-4.17, 4.816, 1.277], [-2.085, 8.427, 1.277], [4.17, 4.816, 1.277], [0.0, 4.816, 1.277], [-4.17, 7.223, 2.112], [-2.085, 3.612, 2.112], [0.0, 7.223, 2.112], [0.0, 0.0, 2.112], [2.085, 3.612, 2.112], [-4.17, 7.223, 4.666], [-2.085, 3.612, 4.666], [0.0, 7.223, 4.666], [0.0, 0.0, 4.666], [2.085, 3.612, 4.666], [-6.256, 8.427, 5.5], [-4.17, 4.816, 5.5], [-2.085, 8.427, 5.5], [4.17, 4.816, 5.5], [0.0, 4.816, 5.5], [2.091, 1.349, 8.008], [-4.044, 4.734, 8.01], [0.001, 4.643, 8.102], [4.029, 4.893, 8.104], [-2.026, 8.457, 8.099], [-4.185, 7.208, 8.754], [0.009, 0.059, 8.862], [0.053, 7.193, 8.865], [-2.094, 3.614, 9.014], [2.086, 3.595, 9.016], [-4.897, 6.834, 11.077], [-7.735, 7.605, 11.24], [0.586, 7.609, 11.241], [2.443, 5.188, 11.939], [-0.57, 3.181, 11.952], [-4.082, 9.438, 12.008], [-2.272, 6.268, 12.084], [-5.693, 8.408, 13.294], [-3.983, 5.39, 13.304], [3.313, 3.625, 13.375], [-2.244, 2.441, 13.408], [0.891, 4.27, 13.409], [-3.237, 7.868, 13.414], [-6.414, 5.989, 13.415], [-1.497, 4.745, 13.442], [-2.577, 10.244, 13.437], [0.239, 1.786, 13.452], [-0.796, 7.202, 13.448], [1.606, 6.62, 13.485], [-4.807, 6.917, 15.095], [-7.225, 7.486, 15.107], [-3.065, 3.853, 15.153], [-1.708, 8.698, 15.153], [1.774, 2.674, 15.168], [0.076, 5.662, 15.177], [-4.147, 9.32, 15.173], [4.922, 4.514, 15.188], [0.755, 8.116, 15.189], [2.493, 5.07, 15.217], [-2.382, 6.243, 15.205], [-0.643, 3.293, 15.229], [-6.366, 5.982, 16.921], [-2.194, 2.354, 16.95], [-3.247, 7.776, 16.919], [0.941, 4.154, 16.95], [1.614, 6.592, 16.928], [-2.554, 10.199, 16.926], [-1.512, 4.785, 16.94], [-5.676, 8.382, 16.934], [0.241, 1.761, 16.952], [-3.947, 5.398, 16.94], [3.355, 3.571, 16.965], [-0.823, 7.194, 16.944], [0.765, 8.063, 18.703], [4.942, 4.45, 18.708], [-2.362, 6.263, 18.706], [1.81, 2.64, 18.714], [2.498, 5.055, 18.716], [-1.676, 8.679, 18.705], [-0.625, 3.257, 18.712], [-4.798, 6.866, 18.725], [-7.231, 7.472, 18.724], [-3.07, 3.864, 18.714], [-4.105, 9.276, 18.722], [0.067, 5.672, 18.718], [1.654, 6.528, 20.485], [-2.533, 10.158, 20.48], [-1.477, 4.726, 20.47], [-5.65, 8.356, 20.485], [3.372, 3.544, 20.482], [-0.781, 7.138, 20.483], [0.252, 1.734, 20.494], [-3.915, 5.327, 20.484], [-6.362, 5.952, 20.482], [-2.186, 2.339, 20.487], [-3.222, 7.76, 20.493], [0.942, 4.147, 20.502], [2.54, 5.016, 22.285], [-1.637, 8.643, 22.238], [-0.623, 3.212, 22.264], [-4.78, 6.816, 22.216], [-4.068, 9.242, 22.274], [0.092, 5.619, 22.278], [-7.226, 7.443, 22.25], [-3.034, 3.807, 22.266], [0.776, 8.04, 22.246], [4.933, 4.436, 22.277], [-2.334, 6.222, 22.236], [1.823, 2.64, 22.278]]}, "structure_relaxed_in_r2scan": {"lattice_angstrom": [[6.256, 3.612, 0.0], [-8.341, 7.223, 0.0], [-5.525, 0.733, 38.578]], "species": ["V", "Ni", "Ni", "Ni", "V", "V", "Ni", "Ni", "Ni", "Ni", "Ni", "V", "Ni", "Ni", "Ni", "V", "Ni", "V", "Ni", "Ni", "Ni", "V", "Ni", "V", "S", "S", "S", "S", "S", "S", "Cd", "Cd", "Cd", "Cd", "Cd", "S", "S", "S", "S", "S", "Cd", "Cd", "Cd", "Cd", "Cd", "S", "S", "S", "S", "S", "Cd", "Cd", "Cd", "Cd", "Cd", "S", "S", "S", "S", "S", "Cd", "Cd", "Cd", "Cd", "Cd", "S", "S", "S", "S", "S", "Cd", "Cd", "Cd", "Cd", "Cd", "S", "S", "S", "S", "S", "Cd", "Cd", "Cd", "Cd", "Cd", "S", "S", "S", "S", "S", "Cd", "Cd", "Cd", "S", "S", "S", "S", "Ni", "Ni", "Ni", "V", "V", "V", "V", "Ni", "Ni", "Ni", "Ni", "Ni", "Ni", "Ni", "Ni", "Ni", "V", "Ni", "Ni", "V", "V", "Ni", "V", "Ni", "Ni", "Ni", "Ni", "Ni", "V", "V", "V", "V", "Ni", "Ni", "Ni", "Ni", "Ni", "Ni", "Ni", "Ni", "V", "V", "V", "V", "Ni", "Ni", "Ni", "Ni", "Ni", "Ni", "Ni", "Ni", "V", "V", "V", "V", "Ni", "Ni", "Ni", "Ni", "Ni", "Ni", "Ni", "Ni", "V", "V", "V", "V", "Ni", "Ni", "Ni", "Ni"], "cartesian_positions_angstrom": [[2.29, 7.015, -14.627], [1.564, 4.637, -14.628], [-0.155, 7.659, -14.589], [-2.61, 8.282, -14.58], [-0.862, 5.279, -14.589], [-1.92, 10.676, -14.534], [-1.537, 2.88, -14.58], [0.879, 2.264, -14.533], [3.994, 4.08, -14.514], [-3.32, 5.884, -14.527], [-5.734, 6.462, -14.494], [-4.986, 8.812, -14.447], [-4.814, 4.762, -12.938], [-1.697, 6.937, -12.906], [0.62, 6.122, -12.821], [3.104, 5.638, -12.833], [2.441, 3.218, -12.823], [0.063, 3.686, -12.809], [-0.744, 1.381, -12.789], [-6.623, 8.02, -12.743], [-3.429, 9.661, -12.738], [-0.872, 9.13, -12.697], [-2.362, 4.538, -12.669], [-4.147, 6.987, -12.364], [-5.038, 8.896, -11.438], [-1.988, 10.73, -11.446], [-1.615, 2.938, -11.32], [1.561, 4.723, -11.312], [-2.377, 6.22, -11.074], [-5.586, 5.366, -11.009], [-4.209, 7.172, -9.063], [-2.07, 10.82, -8.838], [0.0, 7.315, -8.903], [-2.041, 3.614, -8.788], [2.065, 3.632, -8.868], [-6.242, 8.44, -8.086], [-2.144, 8.406, -8.09], [4.173, 4.784, -8.06], [0.005, 4.901, -8.062], [-4.117, 4.804, -8.018], [-6.256, 8.427, -5.5], [-4.17, 4.816, -5.5], [-2.085, 8.427, -5.5], [4.17, 4.816, -5.5], [0.0, 4.816, -5.5], [-4.17, 7.223, -4.666], [-2.085, 3.612, -4.666], [0.0, 7.223, -4.666], [0.0, 0.0, -4.666], [2.085, 3.612, -4.666], [-4.17, 7.223, -2.112], [-2.085, 3.612, -2.112], [0.0, 7.223, -2.112], [0.0, 0.0, -2.112], [2.085, 3.612, -2.112], [-6.256, 8.427, -1.277], [-4.17, 4.816, -1.277], [-2.085, 8.427, -1.277], [4.17, 4.816, -1.277], [0.0, 4.816, -1.277], [-6.256, 8.427, 1.277], [-4.17, 4.816, 1.277], [-2.085, 8.427, 1.277], [4.17, 4.816, 1.277], [0.0, 4.816, 1.277], [-4.17, 7.223, 2.112], [-2.085, 3.612, 2.112], [0.0, 7.223, 2.112], [0.0, 0.0, 2.112], [2.085, 3.612, 2.112], [-4.17, 7.223, 4.666], [-2.085, 3.612, 4.666], [0.0, 7.223, 4.666], [0.0, 0.0, 4.666], [2.085, 3.612, 4.666], [-6.256, 8.427, 5.5], [-4.17, 4.816, 5.5], [-2.085, 8.427, 5.5], [4.17, 4.816, 5.5], [0.0, 4.816, 5.5], [2.093, 1.341, 8.007], [-4.042, 4.737, 8.008], [0.005, 4.643, 8.102], [4.031, 4.894, 8.103], [-2.021, 8.454, 8.1], [-4.184, 7.204, 8.763], [0.013, 0.06, 8.872], [0.065, 7.187, 8.873], [-2.09, 3.613, 9.011], [2.092, 3.593, 9.006], [-4.89, 6.795, 11.095], [-7.729, 7.597, 11.249], [0.629, 7.543, 11.254], [2.462, 5.15, 11.948], [-0.554, 3.149, 11.947], [-4.061, 9.4, 11.994], [-2.245, 6.234, 12.057], [-5.641, 8.374, 13.302], [-3.969, 5.364, 13.3], [3.341, 3.589, 13.394], [-2.211, 2.394, 13.401], [0.913, 4.221, 13.394], [-3.203, 7.817, 13.431], [-6.39, 5.948, 13.428], [-1.477, 4.712, 13.439], [-2.569, 10.196, 13.432], [0.25, 1.762, 13.445], [-0.784, 7.187, 13.44], [1.625, 6.579, 13.5], [-4.798, 6.89, 15.106], [-7.213, 7.464, 15.092], [-3.042, 3.835, 15.149], [-1.696, 8.678, 15.156], [1.799, 2.648, 15.171], [0.084, 5.627, 15.169], [-4.132, 9.293, 15.164], [4.936, 4.484, 15.192], [0.774, 8.084, 15.171], [2.504, 5.044, 15.226], [-2.358, 6.212, 15.2], [-0.631, 3.274, 15.241], [-6.358, 5.967, 16.917], [-2.185, 2.348, 16.944], [-3.238, 7.756, 16.915], [0.943, 4.144, 16.946], [1.618, 6.584, 16.922], [-2.545, 10.193, 16.918], [-1.51, 4.783, 16.961], [-5.67, 8.371, 16.929], [0.25, 1.75, 16.943], [-3.942, 5.38, 16.946], [3.36, 3.559, 16.958], [-0.811, 7.187, 16.945], [0.76, 8.068, 18.695], [4.932, 4.454, 18.698], [-2.365, 6.269, 18.703], [1.808, 2.647, 18.708], [2.493, 5.065, 18.713], [-1.678, 8.689, 18.697], [-0.622, 3.253, 18.721], [-4.805, 6.876, 18.719], [-7.241, 7.482, 18.733], [-3.075, 3.875, 18.722], [-4.111, 9.286, 18.721], [0.058, 5.687, 18.721], [1.635, 6.562, 20.479], [-2.55, 10.183, 20.467], [-1.494, 4.752, 20.466], [-5.665, 8.385, 20.474], [3.356, 3.577, 20.485], [-0.801, 7.172, 20.484], [0.229, 1.771, 20.49], [-3.932, 5.364, 20.487], [-6.382, 5.98, 20.482], [-2.208, 2.368, 20.492], [-3.241, 7.8, 20.495], [0.925, 4.183, 20.508], [2.509, 5.07, 22.284], [-1.675, 8.697, 22.239], [-0.655, 3.266, 22.26], [-4.818, 6.868, 22.215], [-4.104, 9.311, 22.271], [0.067, 5.666, 22.269], [-7.266, 7.494, 22.237], [-3.064, 3.856, 22.267], [0.741, 8.096, 22.248], [4.9, 4.492, 22.278], [-2.367, 6.283, 22.237], [1.786, 2.695, 22.283]]}}, {"contact_face": "(001)", "contact_strains_percent": [2.1, 0.1], "area_angstrom2": 90.4, "formula": "Cd40Ni80S49V40", "electron_barrier_eV": 0.38, "hole_barrier_eV": 1.78, "interface_energy_J_per_m2": 0.71, "rough_electron_barrier_at_the_opposite_face_eV": 0.16, "k_mesh": [4, 4, 1], "largest_force_eV_per_angstrom": 0.03, "relaxation_settled": true, "thickest_mixed_layer_angstrom": 0.0, "contact_atoms": 120, "contact_atoms_over_3.6_angstrom_from_the_semiconductors": 80, "structure_from_the_learned_potential": {"lattice_angstrom": [[-4.17, 7.223, 0.0], [-8.341, -7.223, 0.0], [2.923, 1.127, 39.176]], "species": ["Ni", "Ni", "Ni", "Ni", "Ni", "Ni", "Ni", "Ni", "Ni", "Ni", "V", "V", "V", "V", "V", "V", "V", "V", "V", "V", "Ni", "Ni", "Ni", "Ni", "Ni", "Ni", "Ni", "Ni", "Ni", "Ni", "S", "S", "S", "S", "S", "S", "S", "Cd", "Cd", "Cd", "Cd", "Cd", "Cd", "S", "S", "S", "S", "S", "S", "Cd", "Cd", "Cd", "Cd", "Cd", "Cd", "S", "S", "S", "S", "S", "S", "Cd", "Cd", "Cd", "Cd", "Cd", "Cd", "S", "S", "S", "S", "S", "S", "Cd", "Cd", "Cd", "Cd", "Cd", "Cd", "S", "S", "S", "S", "S", "S", "Cd", "Cd", "Cd", "Cd", "Cd", "Cd", "S", "S", "S", "S", "S", "S", "Cd", "Cd", "Cd", "Cd", "Cd", "Cd", "S", "S", "S", "S", "S", "S", "Cd", "Cd", "Cd", "Cd", "S", "S", "S", "S", "S", "S", "Ni", "Ni", "Ni", "Ni", "Ni", "Ni", "Ni", "Ni", "Ni", "Ni", "V", "V", "V", "V", "V", "V", "V", "V", "V", "V", "Ni", "Ni", "Ni", "Ni", "Ni", "Ni", "Ni", "Ni", "Ni", "Ni", "Ni", "Ni", "Ni", "Ni", "Ni", "Ni", "Ni", "Ni", "Ni", "Ni", "V", "V", "V", "V", "V", "V", "V", "V", "V", "V", "Ni", "Ni", "Ni", "Ni", "Ni", "Ni", "Ni", "Ni", "Ni", "Ni", "Ni", "Ni", "Ni", "Ni", "Ni", "Ni", "Ni", "Ni", "Ni", "Ni", "V", "V", "V", "V", "V", "V", "V", "V", "V", "V", "Ni", "Ni", "Ni", "Ni", "Ni", "Ni", "Ni", "Ni", "Ni", "Ni"], "cartesian_positions_angstrom": [[-10.396, -1.781, -14.739], [-2.072, 1.106, -14.747], [-8.3, -3.234, -14.732], [-4.155, 2.547, -14.732], [-6.242, 4.011, -14.72], [-4.175, -1.765, -14.724], [-4.158, 6.888, -14.719], [-6.249, -0.304, -14.672], [-6.229, -4.699, -14.666], [-8.325, 1.112, -14.636], [-4.139, 4.711, -13.666], [-1.955, 3.215, -13.609], [-2.186, -0.992, -13.586], [-6.242, -2.506, -13.551], [-8.26, 3.301, -13.483], [-8.376, -1.063, -13.485], [-8.282, -5.451, -13.456], [-4.212, 0.438, -13.444], [-10.476, 0.313, -13.254], [-6.175, 1.915, -13.254], [-10.576, -2.024, -12.251], [-3.952, 2.77, -12.247], [-2.065, 1.102, -12.231], [-6.295, -0.419, -12.208], [-6.187, -4.578, -12.199], [-8.314, -3.21, -12.208], [-6.008, 4.294, -12.184], [-8.319, 1.126, -12.167], [-4.377, 6.591, -12.188], [-4.165, -1.803, -12.19], [-7.571, -6.059, -11.327], [-7.506, 2.92, -11.307], [-9.121, -0.671, -11.304], [-4.905, 1.02, -11.288], [-6.255, -2.5, -11.238], [-1.925, 3.177, -11.241], [-2.244, -0.934, -11.189], [-8.32, -7.216, -9.009], [-6.27, 3.613, -8.978], [-4.169, 0.031, -8.9], [-8.318, -0.002, -8.854], [-6.197, -3.621, -8.769], [-2.085, 3.597, -8.632], [-4.203, 4.836, -8.136], [-4.131, -2.357, -8.07], [-2.057, 1.155, -8.06], [-6.275, 1.225, -8.062], [-10.407, 1.199, -8.06], [-8.314, -2.417, -8.044], [-10.426, 1.204, -5.5], [-4.17, -2.408, -5.5], [-8.341, -2.408, -5.5], [-6.256, 1.204, -5.5], [-4.17, 4.816, -5.5], [-2.085, 1.204, -5.5], [-8.341, 0.0, -4.666], [-6.256, 3.612, -4.666], [-6.256, -3.612, -4.666], [-4.17, 0.0, -4.666], [-2.085, 3.612, -4.666], [0.0, 0.0, -4.666], [-8.341, 0.0, -2.112], [-6.256, 3.612, -2.112], [-6.256, -3.612, -2.112], [-4.17, 0.0, -2.112], [-2.085, 3.612, -2.112], [0.0, 0.0, -2.112], [-10.426, 1.204, -1.277], [-4.17, -2.408, -1.277], [-8.341, -2.408, -1.277], [-6.256, 1.204, -1.277], [-4.17, 4.816, -1.277], [-2.085, 1.204, -1.277], [-10.426, 1.204, 1.277], [-4.17, -2.408, 1.277], [-8.341, -2.408, 1.277], [-6.256, 1.204, 1.277], [-4.17, 4.816, 1.277], [-2.085, 1.204, 1.277], [-8.341, 0.0, 2.112], [-6.256, 3.612, 2.112], [-6.256, -3.612, 2.112], [-4.17, 0.0, 2.112], [-2.085, 3.612, 2.112], [0.0, 0.0, 2.112], [-8.341, 0.0, 4.666], [-6.256, 3.612, 4.666], [-6.256, -3.612, 4.666], [-4.17, 0.0, 4.666], [-2.085, 3.612, 4.666], [0.0, 0.0, 4.666], [-10.426, 1.204, 5.5], [-4.17, -2.408, 5.5], [-8.341, -2.408, 5.5], [-6.256, 1.204, 5.5], [-4.17, 4.816, 5.5], [-2.085, 1.204, 5.5], [-2.055, 1.086, 7.981], [-6.281, 1.253, 8.007], [-4.221, -2.398, 8.03], [-10.481, 1.138, 8.046], [-4.27, 4.735, 8.047], [-8.14, -2.316, 8.11], [-10.354, -3.619, 8.612], [-4.198, 0.046, 8.904], [-8.338, 0.109, 8.974], [-6.377, 3.603, 9.018], [-4.25, 7.099, 9.013], [-6.165, -3.721, 9.03], [-8.291, 2.396, 10.486], [-2.163, 2.917, 10.925], [-3.714, 0.548, 11.31], [-1.011, -0.671, 11.34], [-3.118, 5.004, 12.298], [-5.716, 2.4, 12.332], [-9.75, 0.849, 12.339], [-4.21, -2.725, 12.353], [-6.903, -0.885, 12.378], [-8.354, -4.493, 12.387], [-1.493, 1.232, 13.125], [-7.596, 1.408, 13.139], [-3.03, -1.083, 13.209], [-3.429, 2.849, 13.257], [-5.463, -4.32, 13.245], [-5.284, 4.467, 13.283], [-9.578, -1.332, 13.298], [-7.494, -2.76, 13.269], [-11.69, -0.014, 13.316], [-5.325, 0.296, 13.344], [-5.34, -2.005, 14.356], [-7.5, 3.759, 14.405], [-9.583, -3.628, 14.422], [-7.557, -5.035, 14.501], [-3.238, 5.068, 14.618], [-7.477, -0.65, 14.596], [-9.604, 0.802, 14.629], [-5.508, 2.312, 14.641], [-1.155, -0.679, 14.634], [-3.36, 0.82, 14.649], [-5.405, -4.222, 15.71], [-7.513, 1.542, 15.745], [-7.483, -2.823, 15.726], [-3.316, -1.369, 15.743], [-1.246, 1.496, 15.76], [-9.558, -1.396, 15.776], [-3.332, 2.953, 15.786], [-5.403, 4.414, 15.794], [-5.418, 0.095, 15.802], [-11.646, 0.05, 15.814], [-3.318, 0.785, 17.024], [-5.4, 2.238, 17.052], [-7.496, -0.638, 17.021], [-9.574, -3.552, 16.949], [-7.493, 3.69, 16.963], [-9.565, 0.808, 17.03], [-3.331, 5.12, 17.042], [-5.41, -2.082, 16.944], [-7.479, -4.982, 16.973], [-1.247, -0.652, 17.02], [-5.408, 0.067, 18.272], [-7.484, 1.534, 18.257], [-9.584, -1.379, 18.253], [-3.313, 2.956, 18.273], [-5.403, -4.24, 18.215], [-11.658, 0.073, 18.272], [-5.418, 4.397, 18.275], [-7.496, -2.813, 18.213], [-1.221, 1.522, 18.249], [-3.338, -1.39, 18.246], [-3.313, 0.788, 19.513], [-5.401, 2.236, 19.533], [-7.49, -0.639, 19.505], [-9.577, -3.542, 19.488], [-7.496, 3.682, 19.501], [-9.563, 0.808, 19.508], [-3.328, 5.117, 19.522], [-5.414, -2.093, 19.483], [-7.48, -4.975, 19.484], [-1.238, -0.658, 19.506], [-5.392, 0.075, 20.74], [-7.477, 1.528, 20.748], [-9.577, -1.371, 20.715], [-3.324, 2.949, 20.753], [-5.402, -4.252, 20.718], [-11.653, 0.073, 20.718], [-5.418, 4.395, 20.746], [-7.496, -2.811, 20.702], [-1.228, 1.514, 20.721], [-3.324, -1.378, 20.726], [-7.475, -0.631, 21.966], [-9.556, 0.815, 21.972], [-3.334, 5.108, 21.978], [-5.403, 2.236, 22.03], [-7.488, -4.981, 21.953], [-1.231, -0.654, 21.97], [-7.501, 3.674, 22.004], [-9.591, -3.558, 21.966], [-3.306, 0.8, 22.003], [-5.41, -2.095, 21.963], [-5.385, 0.078, 23.242], [-7.478, 1.518, 23.295], [-9.572, -1.373, 23.178], [-3.328, 2.962, 23.298], [-5.406, -4.26, 23.234], [-11.645, 0.064, 23.192], [-5.417, 4.4, 23.247], [-7.5, -2.811, 23.183], [-1.229, 1.51, 23.232], [-3.316, -1.375, 23.214]]}, "structure_relaxed_in_r2scan": {"lattice_angstrom": [[-4.17, 7.223, 0.0], [-8.341, -7.223, 0.0], [2.93, 1.133, 39.191]], "species": ["Ni", "Ni", "Ni", "Ni", "Ni", "Ni", "Ni", "Ni", "Ni", "Ni", "V", "V", "V", "V", "V", "V", "V", "V", "V", "V", "Ni", "Ni", "Ni", "Ni", "Ni", "Ni", "Ni", "Ni", "Ni", "Ni", "S", "S", "S", "S", "S", "S", "S", "Cd", "Cd", "Cd", "Cd", "Cd", "Cd", "S", "S", "S", "S", "S", "S", "Cd", "Cd", "Cd", "Cd", "Cd", "Cd", "S", "S", "S", "S", "S", "S", "Cd", "Cd", "Cd", "Cd", "Cd", "Cd", "S", "S", "S", "S", "S", "S", "Cd", "Cd", "Cd", "Cd", "Cd", "Cd", "S", "S", "S", "S", "S", "S", "Cd", "Cd", "Cd", "Cd", "Cd", "Cd", "S", "S", "S", "S", "S", "S", "Cd", "Cd", "Cd", "Cd", "Cd", "Cd", "S", "S", "S", "S", "S", "S", "Cd", "Cd", "Cd", "Cd", "S", "S", "S", "S", "S", "S", "Ni", "Ni", "Ni", "Ni", "Ni", "Ni", "Ni", "Ni", "Ni", "Ni", "V", "V", "V", "V", "V", "V", "V", "V", "V", "V", "Ni", "Ni", "Ni", "Ni", "Ni", "Ni", "Ni", "Ni", "Ni", "Ni", "Ni", "Ni", "Ni", "Ni", "Ni", "Ni", "Ni", "Ni", "Ni", "Ni", "V", "V", "V", "V", "V", "V", "V", "V", "V", "V", "Ni", "Ni", "Ni", "Ni", "Ni", "Ni", "Ni", "Ni", "Ni", "Ni", "Ni", "Ni", "Ni", "Ni", "Ni", "Ni", "Ni", "Ni", "Ni", "Ni", "V", "V", "V", "V", "V", "V", "V", "V", "V", "V", "Ni", "Ni", "Ni", "Ni", "Ni", "Ni", "Ni", "Ni", "Ni", "Ni"], "cartesian_positions_angstrom": [[-10.426, -1.8, -14.732], [-2.078, 1.106, -14.743], [-8.313, -3.235, -14.74], [-4.154, 2.561, -14.732], [-6.243, 4.023, -14.719], [-4.187, -1.77, -14.732], [-4.175, 6.882, -14.714], [-6.265, -0.328, -14.697], [-6.232, -4.685, -14.686], [-8.335, 1.104, -14.678], [-4.175, 4.726, -13.602], [-2.003, 3.225, -13.59], [-2.167, -1.01, -13.535], [-6.25, -2.508, -13.548], [-8.239, 3.281, -13.508], [-8.414, -1.069, -13.499], [-8.279, -5.44, -13.477], [-4.21, 0.431, -13.483], [-10.469, 0.347, -13.264], [-6.2, 1.876, -13.293], [-10.561, -2.005, -12.257], [-3.999, 2.736, -12.25], [-2.084, 1.114, -12.27], [-6.31, -0.431, -12.243], [-6.137, -4.546, -12.217], [-8.33, -3.217, -12.254], [-6.128, 4.192, -12.206], [-8.313, 1.106, -12.244], [-4.338, 6.7, -12.212], [-4.184, -1.81, -12.241], [-7.589, -5.933, -11.322], [-7.637, 2.879, -11.257], [-9.125, -0.65, -11.294], [-4.862, 0.938, -11.302], [-6.296, -2.476, -11.192], [-2.021, 3.212, -11.214], [-2.107, -1.021, -11.152], [-8.318, -7.227, -9.054], [-6.234, 3.616, -9.055], [-4.153, 0.007, -8.905], [-8.306, -0.004, -8.852], [-6.175, -3.635, -8.805], [-2.067, 3.598, -8.638], [-4.19, 4.837, -8.109], [-4.105, -2.38, -8.051], [-2.042, 1.149, -8.042], [-6.257, 1.232, -8.053], [-10.41, 1.188, -8.047], [-8.293, -2.423, -8.02], [-10.426, 1.204, -5.5], [-4.17, -2.408, -5.5], [-8.341, -2.408, -5.5], [-6.256, 1.204, -5.5], [-4.17, 4.816, -5.5], [-2.085, 1.204, -5.5], [-8.341, 0.0, -4.666], [-6.256, 3.612, -4.666], [-6.256, -3.612, -4.666], [-4.17, 0.0, -4.666], [-2.085, 3.612, -4.666], [0.0, 0.0, -4.666], [-8.341, 0.0, -2.112], [-6.256, 3.612, -2.112], [-6.256, -3.612, -2.112], [-4.17, 0.0, -2.112], [-2.085, 3.612, -2.112], [0.0, 0.0, -2.112], [-10.426, 1.204, -1.277], [-4.17, -2.408, -1.277], [-8.341, -2.408, -1.277], [-6.256, 1.204, -1.277], [-4.17, 4.816, -1.277], [-2.085, 1.204, -1.277], [-10.426, 1.204, 1.277], [-4.17, -2.408, 1.277], [-8.341, -2.408, 1.277], [-6.256, 1.204, 1.277], [-4.17, 4.816, 1.277], [-2.085, 1.204, 1.277], [-8.341, 0.0, 2.112], [-6.256, 3.612, 2.112], [-6.256, -3.612, 2.112], [-4.17, 0.0, 2.112], [-2.085, 3.612, 2.112], [0.0, 0.0, 2.112], [-8.341, 0.0, 4.666], [-6.256, 3.612, 4.666], [-6.256, -3.612, 4.666], [-4.17, 0.0, 4.666], [-2.085, 3.612, 4.666], [0.0, 0.0, 4.666], [-10.426, 1.204, 5.5], [-4.17, -2.408, 5.5], [-8.341, -2.408, 5.5], [-6.256, 1.204, 5.5], [-4.17, 4.816, 5.5], [-2.085, 1.204, 5.5], [-2.058, 1.093, 7.989], [-6.269, 1.248, 8.017], [-4.216, -2.412, 8.047], [-10.474, 1.16, 8.06], [-4.263, 4.744, 8.059], [-8.145, -2.324, 8.136], [-10.356, -3.62, 8.612], [-4.191, 0.039, 8.905], [-8.336, 0.111, 8.962], [-6.366, 3.596, 9.014], [-4.246, 7.109, 9.011], [-6.17, -3.71, 9.037], [-8.264, 2.352, 10.561], [-2.157, 2.907, 10.942], [-3.719, 0.548, 11.346], [-1.011, -0.647, 11.366], [-3.113, 5.006, 12.29], [-5.699, 2.388, 12.313], [-9.808, 0.843, 12.301], [-4.192, -2.74, 12.347], [-6.937, -0.864, 12.343], [-8.329, -4.435, 12.352], [-1.466, 1.276, 13.13], [-7.577, 1.426, 13.207], [-3.031, -1.102, 13.216], [-3.418, 2.856, 13.268], [-5.477, -4.332, 13.252], [-5.284, 4.452, 13.297], [-9.569, -1.325, 13.309], [-7.465, -2.738, 13.312], [-11.695, -0.023, 13.326], [-5.35, 0.285, 13.349], [-5.335, -2.011, 14.35], [-7.512, 3.754, 14.404], [-9.568, -3.621, 14.415], [-7.566, -5.027, 14.474], [-3.242, 5.072, 14.622], [-7.466, -0.655, 14.597], [-9.603, 0.809, 14.613], [-5.498, 2.315, 14.639], [-1.16, -0.672, 14.619], [-3.346, 0.817, 14.604], [-5.401, -4.234, 15.711], [-7.508, 1.536, 15.746], [-7.485, -2.819, 15.743], [-3.304, -1.359, 15.736], [-1.247, 1.496, 15.736], [-9.559, -1.382, 15.775], [-3.344, 2.951, 15.778], [-5.396, 4.422, 15.793], [-5.413, 0.11, 15.799], [-11.642, 0.043, 15.806], [-3.313, 0.791, 17.007], [-5.41, 2.246, 17.044], [-7.49, -0.636, 17.017], [-9.569, -3.559, 16.938], [-7.504, 3.695, 16.956], [-9.561, 0.808, 17.016], [-3.323, 5.115, 17.034], [-5.403, -2.079, 16.931], [-7.483, -4.99, 16.962], [-1.238, -0.642, 17.009], [-5.396, 0.074, 18.273], [-7.481, 1.532, 18.263], [-9.579, -1.376, 18.253], [-3.323, 2.96, 18.273], [-5.407, -4.241, 18.215], [-11.648, 0.067, 18.272], [-5.417, 4.406, 18.272], [-7.499, -2.811, 18.217], [-1.218, 1.523, 18.245], [-3.328, -1.382, 18.241], [-3.311, 0.797, 19.519], [-5.401, 2.24, 19.542], [-7.489, -0.636, 19.518], [-9.579, -3.541, 19.49], [-7.496, 3.681, 19.502], [-9.562, 0.808, 19.517], [-3.33, 5.12, 19.533], [-5.413, -2.093, 19.481], [-7.481, -4.976, 19.487], [-1.236, -0.651, 19.514], [-5.398, 0.074, 20.736], [-7.483, 1.528, 20.758], [-9.577, -1.371, 20.722], [-3.32, 2.958, 20.761], [-5.403, -4.254, 20.716], [-11.654, 0.078, 20.722], [-5.418, 4.401, 20.742], [-7.496, -2.813, 20.702], [-1.225, 1.523, 20.716], [-3.326, -1.377, 20.718], [-7.486, -0.638, 21.98], [-9.567, 0.809, 21.989], [-3.333, 5.126, 21.99], [-5.399, 2.238, 22.031], [-7.483, -4.98, 21.969], [-1.235, -0.645, 21.975], [-7.495, 3.676, 22.005], [-9.581, -3.545, 21.975], [-3.31, 0.802, 22.004], [-5.411, -2.096, 21.963], [-5.398, 0.07, 23.248], [-7.484, 1.513, 23.318], [-9.578, -1.369, 23.22], [-3.325, 2.974, 23.322], [-5.398, -4.26, 23.239], [-11.661, 0.075, 23.222], [-5.413, 4.41, 23.252], [-7.489, -2.813, 23.205], [-1.235, 1.523, 23.236], [-3.322, -1.374, 23.228]]}}, {"contact_face": "(001)", "contact_strains_percent": [2.2, 0.1], "area_angstrom2": 90.4, "formula": "Cd42Ni75S50V40", "electron_barrier_eV": -0.23, "hole_barrier_eV": 2.4, "interface_energy_J_per_m2": 0.61, "rough_electron_barrier_at_the_opposite_face_eV": 0.27, "k_mesh": [4, 2, 1], "largest_force_eV_per_angstrom": 0.042, "relaxation_settled": true, "thickest_mixed_layer_angstrom": 0.4, "contact_atoms": 115, "contact_atoms_over_3.6_angstrom_from_the_semiconductors": 68, "structure_from_the_learned_potential": {"lattice_angstrom": [[6.256, 3.612, 0.0], [-6.256, 10.835, 0.0], [-3.782, 2.269, 39.213]], "species": ["Ni", "Ni", "Ni", "Ni", "Ni", "Ni", "Ni", "Ni", "Ni", "Ni", "V", "V", "V", "V", "V", "V", "V", "V", "V", "V", "S", "S", "Ni", "Ni", "Ni", "Ni", "Ni", "Ni", "Ni", "S", "S", "S", "S", "S", "S", "Cd", "Cd", "Cd", "Cd", "Cd", "Cd", "S", "S", "S", "S", "S", "S", "Cd", "Cd", "Cd", "Cd", "Cd", "Cd", "S", "S", "S", "S", "S", "S", "Cd", "Cd", "Cd", "Cd", "Cd", "Cd", "S", "S", "S", "S", "S", "S", "Cd", "Cd", "Cd", "Cd", "Cd", "Cd", "S", "S", "S", "S", "S", "S", "Cd", "Cd", "Cd", "Cd", "Cd", "Cd", "S", "S", "S", "S", "S", "S", "Cd", "Cd", "Cd", "Cd", "Cd", "Cd", "S", "S", "S", "S", "S", "S", "Cd", "Cd", "Cd", "Cd", "Cd", "Cd", "S", "S", "S", "S", "Ni", "Ni", "Ni", "Ni", "Ni", "Ni", "Ni", "Ni", "S", "S", "V", "V", "V", "V", "V", "V", "V", "V", "V", "V", "Ni", "Ni", "Ni", "Ni", "Ni", "Ni", "Ni", "Ni", "Ni", "Ni", "Ni", "Ni", "Ni", "Ni", "Ni", "Ni", "Ni", "Ni", "Ni", "Ni", "V", "V", "V", "V", "V", "V", "V", "V", "V", "V", "Ni", "Ni", "Ni", "Ni", "Ni", "Ni", "Ni", "Ni", "Ni", "Ni", "Ni", "Ni", "Ni", "Ni", "Ni", "Ni", "Ni", "Ni", "Ni", "Ni", "V", "V", "V", "V", "V", "V", "V", "V", "V", "V", "Ni", "Ni", "Ni", "Ni", "Ni", "Ni", "Ni", "Ni", "Ni", "Ni"], "cartesian_positions_angstrom": [[-1.096, 6.2, -14.748], [2.055, 8.017, -14.749], [0.18, 3.999, -14.764], [3.318, 5.81, -14.755], [-2.329, 8.379, -14.693], [0.795, 10.184, -14.698], [1.422, 1.87, -14.753], [-0.456, 12.365, -14.733], [-3.583, 10.551, -14.732], [4.559, 3.671, -14.718], [1.107, 6.007, -13.585], [-5.766, 10.758, -13.584], [2.372, 3.839, -13.55], [-4.509, 8.538, -13.46], [-2.654, 12.542, -13.535], [-1.998, 4.17, -13.488], [-0.794, 2.06, -13.504], [-3.261, 6.379, -13.366], [-1.405, 10.418, -13.437], [-0.153, 8.201, -13.375], [2.102, 7.877, -12.394], [-0.987, 6.067, -12.365], [-2.318, 8.497, -12.267], [0.695, 10.222, -12.276], [0.167, 4.122, -12.297], [3.179, 5.894, -12.28], [-3.64, 10.588, -12.265], [-0.424, 12.496, -12.286], [1.375, 1.909, -12.276], [-2.315, 12.052, -11.309], [-5.624, 10.6, -11.314], [-3.91, 7.502, -11.284], [2.11, 4.236, -11.302], [-1.183, 2.735, -11.276], [-0.635, 9.06, -11.038], [-0.038, 7.368, -9.03], [-1.979, 3.582, -8.841], [-2.06, 10.765, -9.001], [0.029, 14.431, -8.762], [2.074, 10.802, -8.703], [2.073, 3.603, -8.754], [0.011, 4.954, -8.123], [2.141, 8.357, -8.125], [-0.031, 12.001, -8.065], [2.126, 1.199, -8.062], [4.199, 4.79, -8.045], [-2.122, 8.444, -8.014], [0.0, 12.039, -5.5], [-4.17, 12.039, -5.5], [2.085, 8.427, -5.5], [-2.085, 8.427, -5.5], [4.17, 4.816, -5.5], [0.0, 4.816, -5.5], [2.085, 10.835, -4.666], [-2.085, 10.835, -4.666], [4.17, 7.223, -4.666], [0.0, 7.223, -4.666], [0.0, 0.0, -4.666], [2.085, 3.612, -4.666], [2.085, 10.835, -2.112], [-2.085, 10.835, -2.112], [4.17, 7.223, -2.112], [0.0, 7.223, -2.112], [0.0, 0.0, -2.112], [2.085, 3.612, -2.112], [0.0, 12.039, -1.277], [-4.17, 12.039, -1.277], [2.085, 8.427, -1.277], [-2.085, 8.427, -1.277], [4.17, 4.816, -1.277], [0.0, 4.816, -1.277], [0.0, 12.039, 1.277], [-4.17, 12.039, 1.277], [2.085, 8.427, 1.277], [-2.085, 8.427, 1.277], [4.17, 4.816, 1.277], [0.0, 4.816, 1.277], [2.085, 10.835, 2.112], [-2.085, 10.835, 2.112], [4.17, 7.223, 2.112], [0.0, 7.223, 2.112], [0.0, 0.0, 2.112], [2.085, 3.612, 2.112], [2.085, 10.835, 4.666], [-2.085, 10.835, 4.666], [4.17, 7.223, 4.666], [0.0, 7.223, 4.666], [0.0, 0.0, 4.666], [2.085, 3.612, 4.666], [0.0, 12.039, 5.5], [-4.17, 12.039, 5.5], [2.085, 8.427, 5.5], [-2.085, 8.427, 5.5], [4.17, 4.816, 5.5], [0.0, 4.816, 5.5], [0.042, 12.056, 8.012], [0.036, 4.84, 8.014], [-4.132, 12.017, 8.025], [4.173, 4.859, 8.026], [-2.08, 8.335, 8.04], [2.009, 8.47, 8.041], [-2.042, 10.788, 8.839], [0.009, 0.02, 8.852], [2.107, 3.607, 8.855], [-2.103, 3.67, 8.845], [2.057, 10.87, 8.984], [0.019, 7.176, 8.992], [-2.495, 10.314, 11.212], [3.521, 7.133, 11.221], [-5.68, 10.599, 11.288], [2.174, 4.217, 11.29], [-4.468, 8.07, 11.431], [0.585, 6.548, 11.443], [2.783, 1.856, 12.273], [5.09, 5.067, 12.267], [-0.607, 8.773, 12.333], [-3.136, 5.945, 12.336], [-3.991, 10.444, 13.287], [2.9, 5.744, 13.278], [0.884, 1.781, 13.314], [4.081, 3.461, 13.317], [-2.595, 8.292, 13.333], [1.753, 8.035, 13.33], [0.483, 10.296, 13.414], [-1.262, 6.061, 13.407], [-0.707, 12.209, 13.632], [-0.187, 4.078, 13.619], [-3.039, 12.386, 14.592], [5.056, 5.586, 14.586], [-1.76, 10.242, 14.617], [-0.426, 8.125, 14.635], [0.846, 6.004, 14.622], [1.998, 3.752, 14.632], [0.094, 14.269, 14.64], [3.844, 7.76, 14.619], [-3.581, 6.37, 14.652], [-4.787, 8.54, 14.648], [1.05, 1.779, 15.824], [4.172, 3.59, 15.825], [-3.937, 10.476, 15.841], [2.952, 5.759, 15.826], [-2.642, 8.309, 15.856], [1.723, 7.965, 15.848], [0.475, 10.104, 15.874], [-1.414, 6.158, 15.867], [-0.813, 12.26, 15.925], [-0.191, 3.964, 15.91], [-3.01, 12.453, 17.068], [-6.121, 10.638, 17.047], [2.006, 3.781, 17.037], [-1.122, 1.959, 17.054], [0.776, 5.965, 17.044], [-2.369, 4.141, 17.036], [-0.472, 8.129, 17.079], [-3.6, 6.323, 17.083], [-1.746, 10.285, 17.051], [-4.848, 8.483, 17.063], [1.066, 1.794, 18.31], [4.201, 3.592, 18.31], [-0.179, 3.961, 18.312], [2.955, 5.763, 18.303], [-1.417, 6.131, 18.309], [1.705, 7.946, 18.314], [-2.667, 8.301, 18.328], [0.45, 10.115, 18.323], [-3.93, 10.468, 18.331], [-0.806, 12.269, 18.337], [-2.993, 12.446, 19.575], [-6.116, 10.642, 19.568], [2.016, 3.777, 19.547], [-1.112, 1.97, 19.553], [0.77, 5.949, 19.543], [-2.363, 4.142, 19.539], [-0.482, 8.121, 19.562], [-3.612, 6.314, 19.562], [-1.74, 10.286, 19.568], [-4.863, 8.482, 19.569], [1.079, 1.79, 20.788], [4.209, 3.597, 20.785], [-0.17, 3.96, 20.76], [2.958, 5.763, 20.751], [-1.421, 6.131, 20.755], [1.706, 7.934, 20.762], [-2.675, 8.3, 20.789], [0.452, 10.107, 20.789], [-3.926, 10.46, 20.807], [-0.798, 12.27, 20.808], [-1.102, 1.969, 22.016], [2.02, 3.77, 22.014], [-2.359, 4.139, 21.992], [0.768, 5.942, 21.997], [-3.618, 6.305, 22.009], [-0.482, 8.119, 22.009], [-4.874, 8.479, 22.045], [-1.737, 10.292, 22.044], [-6.112, 10.643, 22.055], [-2.989, 12.445, 22.054], [1.084, 1.794, 23.317], [4.208, 3.604, 23.299], [-0.169, 3.962, 23.243], [2.962, 5.762, 23.218], [-1.416, 6.122, 23.231], [1.71, 7.916, 23.252], [-2.672, 8.287, 23.278], [0.455, 10.092, 23.299], [-3.927, 10.463, 23.331], [-0.804, 12.281, 23.33]]}, "structure_relaxed_in_r2scan": {"lattice_angstrom": [[6.256, 3.612, 0.0], [-6.256, 10.835, 0.0], [-3.791, 2.292, 39.271]], "species": ["Ni", "Ni", "Ni", "Ni", "Ni", "Ni", "Ni", "Ni", "Ni", "Ni", "V", "V", "V", "V", "V", "V", "V", "V", "V", "V", "S", "S", "Ni", "Ni", "Ni", "Ni", "Ni", "Ni", "Ni", "S", "S", "S", "S", "S", "S", "Cd", "Cd", "Cd", "Cd", "Cd", "Cd", "S", "S", "S", "S", "S", "S", "Cd", "Cd", "Cd", "Cd", "Cd", "Cd", "S", "S", "S", "S", "S", "S", "Cd", "Cd", "Cd", "Cd", "Cd", "Cd", "S", "S", "S", "S", "S", "S", "Cd", "Cd", "Cd", "Cd", "Cd", "Cd", "S", "S", "S", "S", "S", "S", "Cd", "Cd", "Cd", "Cd", "Cd", "Cd", "S", "S", "S", "S", "S", "S", "Cd", "Cd", "Cd", "Cd", "Cd", "Cd", "S", "S", "S", "S", "S", "S", "Cd", "Cd", "Cd", "Cd", "Cd", "Cd", "S", "S", "S", "S", "Ni", "Ni", "Ni", "Ni", "Ni", "Ni", "Ni", "Ni", "S", "S", "V", "V", "V", "V", "V", "V", "V", "V", "V", "V", "Ni", "Ni", "Ni", "Ni", "Ni", "Ni", "Ni", "Ni", "Ni", "Ni", "Ni", "Ni", "Ni", "Ni", "Ni", "Ni", "Ni", "Ni", "Ni", "Ni", "V", "V", "V", "V", "V", "V", "V", "V", "V", "V", "Ni", "Ni", "Ni", "Ni", "Ni", "Ni", "Ni", "Ni", "Ni", "Ni", "Ni", "Ni", "Ni", "Ni", "Ni", "Ni", "Ni", "Ni", "Ni", "Ni", "V", "V", "V", "V", "V", "V", "V", "V", "V", "V", "Ni", "Ni", "Ni", "Ni", "Ni", "Ni", "Ni", "Ni", "Ni", "Ni"], "cartesian_positions_angstrom": [[-1.091, 6.174, -14.823], [2.069, 7.995, -14.818], [0.187, 3.985, -14.777], [3.329, 5.789, -14.772], [-2.325, 8.371, -14.75], [0.799, 10.171, -14.755], [1.43, 1.852, -14.748], [-0.446, 12.349, -14.75], [-3.572, 10.532, -14.744], [4.568, 3.658, -14.708], [1.094, 6.012, -13.592], [-5.742, 10.698, -13.574], [2.372, 3.837, -13.558], [-4.486, 8.496, -13.508], [-2.609, 12.496, -13.537], [-2.0, 4.158, -13.49], [-0.777, 2.039, -13.487], [-3.255, 6.374, -13.465], [-1.368, 10.371, -13.452], [-0.146, 8.167, -13.532], [2.05, 7.944, -12.46], [-1.029, 6.141, -12.42], [-2.22, 8.313, -12.287], [0.813, 10.017, -12.3], [0.166, 4.123, -12.329], [3.148, 5.907, -12.319], [-3.573, 10.516, -12.286], [-0.394, 12.398, -12.31], [1.428, 1.869, -12.295], [-2.361, 12.144, -11.291], [-5.637, 10.701, -11.305], [-4.032, 7.693, -11.284], [2.079, 4.272, -11.294], [-1.273, 2.851, -11.268], [-0.692, 9.166, -10.946], [-0.061, 7.402, -9.052], [-1.977, 3.598, -8.846], [-2.067, 10.74, -9.061], [0.024, 14.427, -8.782], [2.031, 10.812, -8.738], [2.071, 3.604, -8.788], [0.016, 4.979, -8.1], [2.133, 8.368, -8.11], [-0.067, 12.008, -8.033], [2.124, 1.2, -8.042], [4.197, 4.801, -8.026], [-2.16, 8.424, -7.98], [0.0, 12.039, -5.5], [-4.17, 12.039, -5.5], [2.085, 8.427, -5.5], [-2.085, 8.427, -5.5], [4.17, 4.816, -5.5], [0.0, 4.816, -5.5], [2.085, 10.835, -4.666], [-2.085, 10.835, -4.666], [4.17, 7.223, -4.666], [0.0, 7.223, -4.666], [0.0, 0.0, -4.666], [2.085, 3.612, -4.666], [2.085, 10.835, -2.112], [-2.085, 10.835, -2.112], [4.17, 7.223, -2.112], [0.0, 7.223, -2.112], [0.0, 0.0, -2.112], [2.085, 3.612, -2.112], [0.0, 12.039, -1.277], [-4.17, 12.039, -1.277], [2.085, 8.427, -1.277], [-2.085, 8.427, -1.277], [4.17, 4.816, -1.277], [0.0, 4.816, -1.277], [0.0, 12.039, 1.277], [-4.17, 12.039, 1.277], [2.085, 8.427, 1.277], [-2.085, 8.427, 1.277], [4.17, 4.816, 1.277], [0.0, 4.816, 1.277], [2.085, 10.835, 2.112], [-2.085, 10.835, 2.112], [4.17, 7.223, 2.112], [0.0, 7.223, 2.112], [0.0, 0.0, 2.112], [2.085, 3.612, 2.112], [2.085, 10.835, 4.666], [-2.085, 10.835, 4.666], [4.17, 7.223, 4.666], [0.0, 7.223, 4.666], [0.0, 0.0, 4.666], [2.085, 3.612, 4.666], [0.0, 12.039, 5.5], [-4.17, 12.039, 5.5], [2.085, 8.427, 5.5], [-2.085, 8.427, 5.5], [4.17, 4.816, 5.5], [0.0, 4.816, 5.5], [0.049, 12.049, 8.028], [0.033, 4.849, 8.029], [-4.152, 12.015, 8.039], [4.159, 4.843, 8.041], [-2.078, 8.324, 8.055], [2.002, 8.479, 8.056], [-2.053, 10.788, 8.807], [-0.007, 0.008, 8.858], [2.089, 3.599, 8.862], [-2.108, 3.66, 8.817], [2.057, 10.868, 8.994], [0.018, 7.178, 8.998], [-2.507, 10.263, 11.197], [3.461, 7.14, 11.207], [-5.73, 10.585, 11.332], [2.136, 4.179, 11.338], [-4.515, 8.019, 11.516], [0.508, 6.526, 11.524], [2.803, 1.821, 12.254], [5.074, 5.104, 12.252], [-0.608, 8.838, 12.286], [-3.077, 5.906, 12.289], [-3.988, 10.487, 13.278], [2.946, 5.72, 13.277], [0.882, 1.828, 13.291], [4.134, 3.429, 13.292], [-2.552, 8.29, 13.333], [1.768, 8.066, 13.33], [0.437, 10.323, 13.425], [-1.258, 6.009, 13.423], [-0.726, 12.239, 13.68], [-0.175, 4.053, 13.676], [-3.046, 12.402, 14.61], [5.069, 5.568, 14.612], [-1.764, 10.238, 14.62], [-0.42, 8.105, 14.594], [0.864, 6.032, 14.596], [2.007, 3.784, 14.623], [0.13, 14.259, 14.63], [3.836, 7.76, 14.625], [-3.592, 6.381, 14.607], [-4.754, 8.535, 14.613], [1.052, 1.773, 15.818], [4.167, 3.595, 15.819], [-3.927, 10.479, 15.837], [2.961, 5.766, 15.831], [-2.633, 8.308, 15.841], [1.725, 7.977, 15.838], [0.488, 10.1, 15.874], [-1.413, 6.172, 15.871], [-0.801, 12.259, 15.924], [-0.186, 3.974, 15.918], [-3.009, 12.458, 17.058], [-6.119, 10.641, 17.035], [2.008, 3.786, 17.029], [-1.118, 1.96, 17.052], [0.783, 5.968, 17.042], [-2.368, 4.144, 17.035], [-0.462, 8.13, 17.056], [-3.594, 6.331, 17.059], [-1.742, 10.285, 17.041], [-4.844, 8.49, 17.049], [1.074, 1.801, 18.313], [4.205, 3.597, 18.314], [-0.174, 3.968, 18.326], [2.956, 5.77, 18.313], [-1.414, 6.133, 18.317], [1.709, 7.955, 18.32], [-2.658, 8.299, 18.325], [0.454, 10.116, 18.322], [-3.926, 10.466, 18.324], [-0.797, 12.271, 18.337], [-2.993, 12.452, 19.579], [-6.112, 10.652, 19.57], [2.021, 3.781, 19.56], [-1.109, 1.975, 19.568], [0.775, 5.954, 19.567], [-2.362, 4.143, 19.562], [-0.478, 8.12, 19.572], [-3.61, 6.315, 19.572], [-1.739, 10.289, 19.571], [-4.859, 8.486, 19.573], [1.079, 1.797, 20.803], [4.208, 3.603, 20.791], [-0.17, 3.966, 20.782], [2.961, 5.767, 20.777], [-1.42, 6.132, 20.778], [1.71, 7.939, 20.789], [-2.671, 8.3, 20.798], [0.456, 10.105, 20.797], [-3.923, 10.465, 20.806], [-0.798, 12.276, 20.807], [-1.102, 1.978, 22.044], [2.018, 3.78, 22.042], [-2.358, 4.143, 22.042], [0.773, 5.95, 22.04], [-3.612, 6.307, 22.037], [-0.478, 8.116, 22.038], [-4.87, 8.475, 22.045], [-1.729, 10.291, 22.046], [-6.113, 10.649, 22.056], [-2.986, 12.453, 22.054], [1.082, 1.807, 23.347], [4.205, 3.615, 23.312], [-0.169, 3.97, 23.29], [2.961, 5.769, 23.276], [-1.409, 6.117, 23.283], [1.711, 7.919, 23.312], [-2.666, 8.283, 23.316], [0.462, 10.082, 23.329], [-3.931, 10.472, 23.334], [-0.809, 12.295, 23.347]]}}, {"contact_face": "(001)", "contact_strains_percent": [4.2, 2.2], "area_angstrom2": 75.3, "formula": "Cd34Ni62S42V32", "electron_barrier_eV": 0.56, "hole_barrier_eV": 1.6, "interface_energy_J_per_m2": 0.58, "rough_electron_barrier_at_the_opposite_face_eV": 0.26, "k_mesh": [4, 4, 1], "largest_force_eV_per_angstrom": 0.08, "relaxation_settled": true, "thickest_mixed_layer_angstrom": 0.5, "contact_atoms": 94, "contact_atoms_over_3.6_angstrom_from_the_semiconductors": 58, "structure_from_the_learned_potential": {"lattice_angstrom": [[6.256, 3.612, 0.0], [-8.341, 7.223, 0.0], [1.888, -1.679, 39.307]], "species": ["Ni", "Ni", "Ni", "Ni", "Ni", "Ni", "Ni", "Ni", "V", "V", "V", "V", "V", "V", "V", "V", "Ni", "Ni", "Ni", "Ni", "Ni", "Ni", "Ni", "Ni", "S", "S", "S", "S", "S", "S", "Cd", "Cd", "Cd", "Cd", "Cd", "S", "S", "S", "S", "S", "Cd", "Cd", "Cd", "Cd", "Cd", "S", "S", "S", "S", "S", "Cd", "Cd", "Cd", "Cd", "Cd", "S", "S", "S", "S", "S", "Cd", "Cd", "Cd", "Cd", "Cd", "S", "S", "S", "S", "S", "Cd", "Cd", "Cd", "Cd", "Cd", "S", "S", "S", "S", "S", "Cd", "Cd", "Cd", "Cd", "Cd", "S", "S", "S", "S", "S", "Cd", "Cd", "Cd", "Cd", "S", "S", "S", "S", "Ni", "Ni", "Ni", "Ni", "Ni", "Ni", "S", "S", "V", "V", "V", "V", "V", "V", "V", "V", "Ni", "Ni", "Ni", "Ni", "Ni", "Ni", "Ni", "Ni", "Ni", "Ni", "Ni", "Ni", "Ni", "Ni", "Ni", "Ni", "V", "V", "V", "V", "V", "V", "V", "V", "Ni", "Ni", "Ni", "Ni", "Ni", "Ni", "Ni", "Ni", "Ni", "Ni", "Ni", "Ni", "Ni", "Ni", "Ni", "Ni", "V", "V", "V", "V", "V", "V", "V", "V", "Ni", "Ni", "Ni", "Ni", "Ni", "Ni", "Ni", "Ni"], "cartesian_positions_angstrom": [[3.752, 5.128, -14.777], [-3.286, 10.087, -14.772], [-6.412, 8.281, -14.771], [0.618, 3.318, -14.772], [-1.983, 7.838, -14.761], [-0.676, 5.57, -14.76], [-3.804, 3.766, -14.756], [-5.113, 6.029, -14.754], [0.235, 7.605, -13.585], [-2.896, 5.806, -13.578], [-4.192, 8.05, -13.527], [-1.601, 3.559, -13.522], [-1.069, 9.862, -13.513], [1.533, 5.353, -13.516], [2.822, 3.114, -13.49], [-0.28, 1.265, -13.473], [3.774, 5.139, -12.359], [-3.322, 10.054, -12.35], [-6.371, 8.306, -12.348], [0.59, 3.314, -12.349], [-1.953, 7.787, -12.301], [-0.695, 5.624, -12.297], [-3.83, 3.82, -12.286], [-5.081, 5.99, -12.284], [-7.828, 7.124, -11.356], [2.041, 4.482, -11.33], [-1.218, 2.878, -11.299], [0.246, 7.642, -11.307], [-2.844, 5.793, -11.294], [-4.558, 8.674, -11.274], [-4.137, 7.22, -9.046], [-2.093, 3.649, -8.921], [2.114, 3.599, -8.824], [0.022, 0.023, -8.761], [0.021, 7.232, -8.695], [-2.099, 8.423, -8.077], [0.006, 4.814, -8.068], [-4.137, 4.859, -8.07], [-6.206, 8.43, -8.062], [4.187, 4.837, -8.061], [-6.256, 8.427, -5.5], [-4.17, 4.816, -5.5], [-2.085, 8.427, -5.5], [4.17, 4.816, -5.5], [0.0, 4.816, -5.5], [-4.17, 7.223, -4.666], [-2.085, 3.612, -4.666], [0.0, 7.223, -4.666], [0.0, 0.0, -4.666], [2.085, 3.612, -4.666], [-4.17, 7.223, -2.112], [-2.085, 3.612, -2.112], [0.0, 7.223, -2.112], [0.0, 0.0, -2.112], [2.085, 3.612, -2.112], [-6.256, 8.427, -1.277], [-4.17, 4.816, -1.277], [-2.085, 8.427, -1.277], [4.17, 4.816, -1.277], [0.0, 4.816, -1.277], [-6.256, 8.427, 1.277], [-4.17, 4.816, 1.277], [-2.085, 8.427, 1.277], [4.17, 4.816, 1.277], [0.0, 4.816, 1.277], [-4.17, 7.223, 2.112], [-2.085, 3.612, 2.112], [0.0, 7.223, 2.112], [0.0, 0.0, 2.112], [2.085, 3.612, 2.112], [-4.17, 7.223, 4.666], [-2.085, 3.612, 4.666], [0.0, 7.223, 4.666], [0.0, 0.0, 4.666], [2.085, 3.612, 4.666], [-6.256, 8.427, 5.5], [-4.17, 4.816, 5.5], [-2.085, 8.427, 5.5], [4.17, 4.816, 5.5], [0.0, 4.816, 5.5], [-2.041, 8.406, 7.98], [-6.138, 8.458, 8.042], [-4.288, 4.878, 8.052], [4.084, 4.709, 8.057], [0.034, 4.84, 8.077], [-2.135, 3.561, 8.643], [0.031, 0.033, 8.796], [-4.1, 7.246, 8.963], [-0.038, 7.206, 9.025], [2.067, 3.552, 9.137], [-2.091, 7.021, 10.811], [-2.246, 4.346, 11.014], [0.181, 0.642, 11.171], [2.026, 2.825, 11.644], [-1.916, 9.094, 12.409], [-2.005, 2.111, 12.49], [-5.036, 7.535, 12.543], [0.591, 4.985, 12.61], [0.071, 1.942, 13.445], [-6.944, 7.013, 13.439], [-1.25, 4.135, 13.512], [2.239, 6.129, 13.552], [-3.761, 8.985, 13.509], [3.458, 3.934, 13.564], [0.988, 8.056, 13.708], [-2.279, 6.197, 13.81], [-1.41, 8.403, 14.608], [2.44, 1.695, 14.599], [-4.554, 6.658, 14.617], [1.199, 3.914, 14.656], [-0.058, 6.102, 14.702], [5.646, 3.459, 14.774], [-1.939, 2.164, 14.905], [-3.251, 4.38, 14.956], [-6.742, 6.837, 15.902], [0.296, 1.89, 15.931], [-3.633, 8.647, 15.93], [3.409, 3.664, 15.968], [-0.97, 4.125, 16.01], [2.108, 5.892, 16.016], [0.775, 8.194, 16.007], [-2.302, 6.422, 16.045], [5.637, 3.464, 17.139], [2.504, 1.626, 17.103], [-1.918, 2.094, 17.232], [1.214, 3.882, 17.166], [-3.222, 4.344, 17.228], [-0.097, 6.165, 17.169], [-4.536, 6.609, 17.137], [-1.425, 8.46, 17.136], [3.412, 3.654, 18.41], [0.31, 1.869, 18.407], [2.1, 5.916, 18.442], [-0.991, 4.137, 18.441], [0.788, 8.2, 18.418], [-2.314, 6.41, 18.437], [-6.74, 6.844, 18.378], [-3.631, 8.641, 18.379], [5.638, 3.449, 19.632], [2.512, 1.635, 19.628], [-1.918, 2.089, 19.672], [1.21, 3.892, 19.655], [-3.229, 4.354, 19.672], [-0.101, 6.168, 19.658], [-4.532, 6.607, 19.636], [-1.406, 8.428, 19.638], [3.426, 3.664, 20.86], [0.3, 1.861, 20.855], [2.119, 5.928, 20.861], [-1.006, 4.126, 20.86], [0.811, 8.195, 20.866], [-2.316, 6.39, 20.866], [-6.743, 6.836, 20.856], [-3.617, 8.639, 20.856], [1.209, 3.892, 22.098], [-1.918, 2.086, 22.1], [-0.1, 6.163, 22.099], [-3.23, 4.355, 22.102], [-1.404, 8.421, 22.098], [-4.535, 6.613, 22.096], [5.64, 3.442, 22.093], [2.51, 1.637, 22.096], [3.425, 3.668, 23.348], [0.296, 1.864, 23.336], [2.121, 5.927, 23.315], [-1.007, 4.123, 23.314], [0.816, 8.188, 23.35], [-2.313, 6.381, 23.339], [-6.741, 6.831, 23.368], [-3.615, 8.636, 23.366]]}, "structure_relaxed_in_r2scan": {"lattice_angstrom": [[6.256, 3.612, 0.0], [-8.341, 7.223, 0.0], [1.888, -1.676, 39.342]], "species": ["Ni", "Ni", "Ni", "Ni", "Ni", "Ni", "Ni", "Ni", "V", "V", "V", "V", "V", "V", "V", "V", "Ni", "Ni", "Ni", "Ni", "Ni", "Ni", "Ni", "Ni", "S", "S", "S", "S", "S", "S", "Cd", "Cd", "Cd", "Cd", "Cd", "S", "S", "S", "S", "S", "Cd", "Cd", "Cd", "Cd", "Cd", "S", "S", "S", "S", "S", "Cd", "Cd", "Cd", "Cd", "Cd", "S", "S", "S", "S", "S", "Cd", "Cd", "Cd", "Cd", "Cd", "S", "S", "S", "S", "S", "Cd", "Cd", "Cd", "Cd", "Cd", "S", "S", "S", "S", "S", "Cd", "Cd", "Cd", "Cd", "Cd", "S", "S", "S", "S", "S", "Cd", "Cd", "Cd", "Cd", "S", "S", "S", "S", "Ni", "Ni", "Ni", "Ni", "Ni", "Ni", "S", "S", "V", "V", "V", "V", "V", "V", "V", "V", "Ni", "Ni", "Ni", "Ni", "Ni", "Ni", "Ni", "Ni", "Ni", "Ni", "Ni", "Ni", "Ni", "Ni", "Ni", "Ni", "V", "V", "V", "V", "V", "V", "V", "V", "Ni", "Ni", "Ni", "Ni", "Ni", "Ni", "Ni", "Ni", "Ni", "Ni", "Ni", "Ni", "Ni", "Ni", "Ni", "Ni", "V", "V", "V", "V", "V", "V", "V", "V", "Ni", "Ni", "Ni", "Ni", "Ni", "Ni", "Ni", "Ni"], "cartesian_positions_angstrom": [[3.753, 5.133, -14.801], [-3.294, 10.086, -14.792], [-6.413, 8.284, -14.792], [0.609, 3.316, -14.793], [-1.986, 7.836, -14.773], [-0.683, 5.568, -14.772], [-3.807, 3.768, -14.767], [-5.112, 6.034, -14.763], [0.233, 7.605, -13.577], [-2.894, 5.805, -13.556], [-4.198, 8.051, -13.542], [-1.594, 3.556, -13.54], [-1.077, 9.86, -13.535], [1.536, 5.352, -13.538], [2.81, 3.121, -13.462], [-0.281, 1.253, -13.44], [3.754, 5.132, -12.39], [-3.316, 10.06, -12.375], [-6.377, 8.302, -12.378], [0.589, 3.317, -12.373], [-1.96, 7.797, -12.319], [-0.69, 5.613, -12.321], [-3.826, 3.808, -12.308], [-5.096, 5.994, -12.307], [-7.805, 7.088, -11.338], [2.014, 4.512, -11.307], [-1.234, 2.869, -11.306], [0.258, 7.642, -11.29], [-2.821, 5.791, -11.268], [-4.548, 8.656, -11.282], [-4.129, 7.22, -9.066], [-2.089, 3.652, -8.949], [2.117, 3.604, -8.844], [0.025, 0.019, -8.781], [0.023, 7.232, -8.717], [-2.095, 8.423, -8.051], [0.006, 4.813, -8.048], [-4.133, 4.857, -8.045], [-6.203, 8.434, -8.049], [4.193, 4.839, -8.048], [-6.256, 8.427, -5.5], [-4.17, 4.816, -5.5], [-2.085, 8.427, -5.5], [4.17, 4.816, -5.5], [0.0, 4.816, -5.5], [-4.17, 7.223, -4.666], [-2.085, 3.612, -4.666], [0.0, 7.223, -4.666], [0.0, 0.0, -4.666], [2.085, 3.612, -4.666], [-4.17, 7.223, -2.112], [-2.085, 3.612, -2.112], [0.0, 7.223, -2.112], [0.0, 0.0, -2.112], [2.085, 3.612, -2.112], [-6.256, 8.427, -1.277], [-4.17, 4.816, -1.277], [-2.085, 8.427, -1.277], [4.17, 4.816, -1.277], [0.0, 4.816, -1.277], [-6.256, 8.427, 1.277], [-4.17, 4.816, 1.277], [-2.085, 8.427, 1.277], [4.17, 4.816, 1.277], [0.0, 4.816, 1.277], [-4.17, 7.223, 2.112], [-2.085, 3.612, 2.112], [0.0, 7.223, 2.112], [0.0, 0.0, 2.112], [2.085, 3.612, 2.112], [-4.17, 7.223, 4.666], [-2.085, 3.612, 4.666], [0.0, 7.223, 4.666], [0.0, 0.0, 4.666], [2.085, 3.612, 4.666], [-6.256, 8.427, 5.5], [-4.17, 4.816, 5.5], [-2.085, 8.427, 5.5], [4.17, 4.816, 5.5], [0.0, 4.816, 5.5], [-2.017, 8.404, 7.989], [-6.174, 8.488, 8.042], [-4.276, 4.876, 8.067], [4.074, 4.716, 8.066], [0.033, 4.865, 8.093], [-2.123, 3.563, 8.646], [0.019, 0.033, 8.796], [-4.115, 7.274, 8.89], [-0.03, 7.225, 9.031], [2.059, 3.561, 9.136], [-2.242, 7.032, 10.837], [-2.243, 4.351, 11.032], [0.219, 0.653, 11.169], [2.084, 2.833, 11.694], [-1.927, 9.104, 12.384], [-1.991, 2.129, 12.496], [-4.98, 7.438, 12.506], [0.562, 5.02, 12.602], [0.101, 1.919, 13.455], [-6.939, 7.036, 13.4], [-1.194, 4.068, 13.533], [2.234, 6.099, 13.571], [-3.809, 9.023, 13.468], [3.458, 3.936, 13.579], [1.0, 8.048, 13.754], [-2.277, 6.197, 13.853], [-1.416, 8.402, 14.581], [2.447, 1.674, 14.584], [-4.547, 6.642, 14.599], [1.21, 3.914, 14.647], [-0.068, 6.093, 14.688], [5.641, 3.449, 14.749], [-1.934, 2.144, 14.904], [-3.22, 4.366, 14.944], [-6.746, 6.838, 15.887], [0.306, 1.897, 15.923], [-3.643, 8.665, 15.918], [3.392, 3.668, 15.982], [-0.957, 4.106, 16.026], [2.111, 5.877, 16.029], [0.785, 8.171, 16.012], [-2.3, 6.42, 16.066], [5.642, 3.465, 17.128], [2.501, 1.618, 17.107], [-1.911, 2.084, 17.229], [1.21, 3.88, 17.176], [-3.224, 4.349, 17.219], [-0.096, 6.158, 17.173], [-4.547, 6.616, 17.13], [-1.425, 8.466, 17.123], [3.418, 3.654, 18.422], [0.306, 1.869, 18.417], [2.111, 5.914, 18.452], [-0.994, 4.137, 18.451], [0.794, 8.196, 18.42], [-2.314, 6.41, 18.446], [-6.742, 6.838, 18.382], [-3.627, 8.638, 18.375], [5.635, 3.449, 19.638], [2.511, 1.632, 19.638], [-1.92, 2.091, 19.688], [1.207, 3.894, 19.67], [-3.231, 4.351, 19.687], [-0.099, 6.166, 19.676], [-4.533, 6.609, 19.649], [-1.408, 8.433, 19.649], [3.424, 3.66, 20.874], [0.302, 1.857, 20.866], [2.118, 5.925, 20.88], [-1.007, 4.126, 20.877], [0.805, 8.2, 20.874], [-2.318, 6.398, 20.876], [-6.747, 6.839, 20.869], [-3.621, 8.643, 20.865], [1.206, 3.894, 22.124], [-1.92, 2.09, 22.125], [-0.096, 6.161, 22.124], [-3.226, 4.354, 22.128], [-1.406, 8.419, 22.118], [-4.533, 6.612, 22.113], [5.64, 3.446, 22.11], [2.512, 1.638, 22.114], [3.42, 3.676, 23.375], [0.29, 1.872, 23.359], [2.12, 5.932, 23.362], [-1.01, 4.127, 23.36], [0.816, 8.185, 23.373], [-2.311, 6.376, 23.363], [-6.74, 6.826, 23.399], [-3.621, 8.643, 23.396]]}}], "notes_on_the_results": {"notes": ["in cells 1, 2, 3 and 4 the two interfaces together are rich in the semiconductor's anions, as the search could choose among a face's endings and add atoms; a real contact with fewer to draw on could have another barrier", "at electron barriers under 0.18 eV the Fermi level is inside r²SCAN's own conduction band, whose electrons may hold the barrier up", "the search could add or remove atoms at the chemical potentials given, as if from a reservoir, and the interface energy includes what that gained; had the two crystals been their only source, with pure elements left over, the same cells would give 1.25 J/m², or less if those elements reacted in turn", "the calculated gap is 0.2 to 0.4 eV narrower than the measured one"]}, "run_times": ["structure search with the learned potential PET-MAD, 8 runs (103 to 209 atoms): 423 to 1,665 s each on 16 vCPUs (AMD EPYC, Intel Xeon).", "r²SCAN relaxation in our DFT code, 4 runs (169 to 209 atoms): 207 to 722 s each on 16 vCPUs (AMD EPYC, Intel Xeon).", "r²SCAN single point in our DFT code (169 atoms): 876 s on 60 vCPUs (AMD EPYC).", "r²SCAN single point in our DFT code, 3 runs (170 to 209 atoms): 201 to 440 s each on 60 vCPUs (AMD EPYC)."]}